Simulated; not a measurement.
{"material": "P-3m1 La₂O₃(0001) on I4/mmm WSi₂(110)", "what": "A dielectric film's permittivity, and the inverse capacitance of its ideal interface, calculated in r²SCAN+rVV10", "check_against_measurements": "The interface capacitance from this method failed its check against measurements, so it is only an ideal, abrupt interface's and shouldn't be taken for a real device's. On six measured capacitors it did worse than guessing, being about 60 m²/F too low for two of amorphous Al₂O₃, for which sapphire stood in, and from 7 too low to 9 too high for the others. The permittivities were far better than guessing, but also missed the bars that were set beforehand: the static one through a few crystals with soft modes, and the electronic one narrowly.", "cell": {"method": "Both lattices are from r²SCAN+rVV10 in VASP, and the electrode is strained to fit the film. This is the pair's smallest fit, whose faces needn't be those that would grow. The learned potential PET-MAD, with D3's dispersion, relaxed 32 placings and chose the endings and how the two lie. r²SCAN+rVV10 in our DFT code then relaxed the stack to 0.01 eV/Å, within any symmetry that it nearly had, and with the electrode's last 3 Å held where that potential left it. The DFT runs have no spin. It wasn't searched for unstable modes, and nothing tests whether the two would react.", "film": {"bulk_lattice_lengths_A": [3.924, 3.924, 6.077], "atoms": 80, "thickness_between_outer_atoms_A": 22.9, "plane_at_the_interface_before_relaxing": "4 O"}, "electrode": {"bulk_lattice_lengths_A": [3.204, 3.204, 7.795], "atoms": 45, "thickness_between_outer_atoms_A": 9.2, "plane_at_the_interface_before_relaxing": "3 W and 6 Si", "strain_in_the_plane": "+0.7% and +0.0%"}, "shortest_distance_across": "2.02 Å, from the electrode's W to the film's O"}, "definitions": "The permittivity is along the film's normal. For a film of thickness t, 1/C per area is t/(ε ε₀) plus this one interface's inverse capacitance, and a capacitor's other interface adds its own. t counts from where the film would begin if all its atoms had the density of its middle, and each Å by which that plane is moved into the film adds 11.29/ε m²/F. A negative value only means that the film acts thinner than t. The added oxide thickness is the same quantity in Å of SiO₂. The electrode's imperfect screening is included. A small part of that, the Fermi level's rise within its bands, was worked out from its levels outside the program. Here t counts from 1.39 Å above the electrode's highest atom. Our DFT code's own output counts t from the input's dielectric_boundary, midway between the two sides, and lacks that small part, so it prints another value.", "with_relaxed_ions": {"method": "r²SCAN+rVV10, on 4×4 k-points with 0.15 eV of Gaussian smearing. A charged sheet over the film draws in 3×10¹² electrons per cm², and the values come from a straight line through the potential's change in the film. The ions relax in its field, at 0 K, with the film free along its normal and in shear but clamped in its plane. Constant forces cancel those that the first relaxation left.", "program": "Our DFT code (PAW, 500 eV)", "known_error": "The permittivity was a median of 4% from measurements at room temperature, on 39 crystals, but four of the five measured above 30 came out 18 to 110% too high. The inverse capacitance failed its check, and in trials on about 40 stacks a thicker film, a tighter relaxation or an electrode's finer k-mesh moved it by up to 0.8 m²/F, but for one that then fell into another structure.", "warnings": ["Some of these results are doubtful; see the notes after them."], "errors_from_the_lines_bend_and_any_leak_alone": {"permittivity": 0.3, "inverse_capacitance_m2_per_F": 0.07}, "static_permittivity": 25.3, "inverse_interface_capacitance_m2_per_F": 0.0, "added_oxide_thickness_A": 0.0, "notes_on_the_results": {"warnings": ["The gate stack's results may be inaccurate because the permittivity varies by 1.2% near the middle of the film. Use a thicker film of one material."]}}, "with_frozen_ions": {"method": "r²SCAN+rVV10, on 4×4 k-points with 0.15 eV of Gaussian smearing. A charged sheet over the film draws in 3×10¹² electrons per cm², and the values come from a straight line through the potential's change in the film. The ions are frozen.", "program": "Our DFT code (PAW, 500 eV)", "known_error": "The permittivity was 5% too high on average, against 36 measured crystals. This inverse capacitance wasn't compared with measurements. A k-mesh twice as fine moved it by up to 0.3 m²/F on ten electrodes. VASP repeated it within 0.5 on five of the six stacks that had a value in both codes.", "errors_from_the_lines_bend_and_any_leak_alone": {"permittivity": 0.04, "inverse_capacitance_m2_per_F": 0.3}, "electronic_permittivity": 4.42, "inverse_interface_capacitance_m2_per_F": -0.6, "added_oxide_thickness_A": -0.2}, "bulk_crystal": {"method": "The dielectric response of the film's bulk crystal in r²SCAN+rVV10, along the film's normal, at 0 K and in a fixed cell", "program": "our DFT code", "known_error": "Against measurements, the electronic value was 5% too high on average (41 crystals). The static one was a median of 5% off (43), but up to 60% too high where a mode is soft, and over three times too high in rutile.", "pressure_at_this_lattice_GPa": 0.3, "static_permittivity": 24.9, "electronic_permittivity": 4.42}, "structure": {"about": "As relaxed above. The first 80 atoms are the film's.", "cell_in_the_plane_A": [[7.848, 0.0], [-3.924, 6.797]], "symbols": "O La O La O O La O La O O La O La O O La O La O O La O La O O La O La O O La O La O O La O La O O La O La O O La O La O O La O La O O La O La O O La O La O O La O La O O La O La O O La O La O W Si Si W Si Si W Si Si W Si Si W Si Si W Si Si W Si Si W Si Si W Si Si W Si Si W Si Si W Si Si W Si Si W Si Si W Si Si", "positions_A": "-0.06 2.29 40.00; 1.90 1.15 39.39; -0.06 0.02 37.88; -0.06 2.29 36.40; 1.90 1.15 35.73; -0.06 2.29 33.95; 1.90 1.15 33.30; -0.07 0.02 31.80; -0.07 2.29 30.32; 1.89 1.15 29.66; -0.07 2.29 27.88; 1.89 1.15 27.21; -0.05 0.03 25.72; -0.05 2.29 24.21; 1.88 1.13 23.54; -0.02 2.33 21.71; 1.85 1.12 21.04; 3.65 6.51 19.76; -0.02 2.62 18.04; 1.87 1.26 18.55; -2.02 5.69 40.00; -0.06 4.55 39.39; -2.02 3.42 37.88; -2.03 5.69 36.40; -0.06 4.55 35.74; -2.03 5.69 33.95; -0.06 4.55 33.30; -2.03 3.42 31.80; -2.03 5.68 30.32; -0.07 4.55 29.65; -2.03 5.68 27.88; -0.08 4.54 27.22; -2.03 3.42 25.76; -2.04 5.68 24.22; -0.09 4.55 23.59; -2.03 5.67 21.70; -0.01 4.62 21.13; 5.85 3.23 19.34; -2.42 5.85 17.95; -0.32 4.99 17.23; 3.86 2.29 39.99; 5.82 1.16 39.39; 3.86 0.02 37.88; 3.86 2.29 36.40; 5.82 1.15 35.74; 3.86 2.29 33.95; 5.82 1.15 33.30; 3.86 0.02 31.81; 3.86 2.29 30.32; 5.82 1.15 29.65; 3.85 2.28 27.88; 5.82 1.17 27.21; 3.83 0.04 25.71; 3.83 2.26 24.19; 5.83 1.18 23.59; 3.81 2.25 21.68; 5.86 1.10 21.13; 4.33 0.06 19.55; 3.90 2.18 18.16; 7.41 0.54 17.13; 1.90 5.69 39.99; 3.86 4.55 39.39; 1.90 3.42 37.88; 1.90 5.69 36.40; 3.86 4.55 35.74; 1.90 5.69 33.96; 3.86 4.55 33.30; 1.90 3.43 31.81; 1.90 5.69 30.30; 3.86 4.55 29.65; 1.89 5.68 27.84; 3.87 4.54 27.21; 1.89 3.39 25.71; 1.89 5.69 24.30; 3.86 4.53 23.59; 1.88 5.68 21.95; 3.77 4.57 21.15; 1.73 3.85 19.51; 1.88 5.72 18.01; 3.75 4.22 17.19; -0.34 5.39 6.16; -1.67 3.11 6.01; 4.90 0.89 6.00; 5.54 2.00 8.35; 0.31 6.53 8.28; -1.00 4.26 8.28; -0.35 5.40 10.59; -1.65 3.13 10.58; 4.89 0.86 10.57; 5.54 1.99 12.87; 0.31 6.54 12.88; -0.99 4.27 12.88; -0.32 0.80 15.13; -1.67 3.07 15.12; 4.83 0.93 15.21; 3.58 3.13 6.16; 2.26 0.84 6.01; -2.95 5.42 6.00; -2.31 6.53 8.35; 4.23 4.26 8.28; 2.92 2.00 8.28; 3.58 3.13 10.59; 2.27 0.86 10.56; -2.96 5.39 10.57; -2.29 6.54 12.83; 4.23 4.24 12.83; 2.92 1.99 12.84; -0.33 5.36 15.16; 2.28 0.85 15.14; -2.93 5.39 14.96; -0.34 0.86 6.16; 2.26 5.37 6.01; 0.98 3.15 6.00; 1.61 4.26 8.35; 0.31 1.99 8.28; 2.92 6.53 8.28; -0.35 0.86 10.58; 2.27 5.40 10.56; 0.96 3.13 10.56; 1.60 4.26 12.81; 0.31 1.99 12.85; 2.93 6.55 12.83; 3.58 3.20 15.06; 2.26 5.38 14.94; 1.03 3.11 15.05"}, "run_times": ["structure search with the learned potential PET-MAD and D3 (125 atoms): 191 s on 16 vCPUs (AMD EPYC).", "r²SCAN+rVV10 relaxation of the stack in our DFT code (125 atoms): 982 s on 16 vCPUs (AMD EPYC).", "r²SCAN+rVV10 gating of the stack with frozen ions in our DFT code (125 atoms): 567 s on 32 vCPUs (AMD EPYC).", "r²SCAN+rVV10 gating of the stack with relaxed ions in our DFT code (125 atoms): 3,366 s on 60 vCPUs (Intel Xeon).", "r²SCAN+rVV10 dielectric response of the bulk crystal in our DFT code (5 atoms): 27 s on 16 vCPUs (AMD EPYC)."]}